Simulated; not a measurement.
{"formula": "NiRh3Ir12", "space_group": "P4/mmm", "property": "Bader charges", "method": {"name": "r²SCAN, with Bader's analysis of the density", "program": "our DFT code", "known_error": "In our tests on over 100 crystals, our DFT code's and VASP's mean charges of an element differed by 0.01 e in the median, and by about 0.3 e at most, in perchlorates, where our DFT code's match a calculation with all the electrons."}, "notes": ["Sites are numbered by element in the order of the structure's list, and are given only where an element's atoms differ by 0.05 e or more.", "A Bader charge is not an oxidation state: in a salt it's usually smaller, and in an alloy it also counts how the atoms share the space.", "Our own script averages the atoms' charges, and gives any maximum of the density on a bond between two like atoms of a non-metal or metalloid to those atoms.", "Electrons between the atoms, as in an electride, count as an atom's unless the density has a maximum there.", "The values leave out spin–orbit coupling.", "The remaining notes are on the crystal's structure and ground state.", "r²SCAN can give a metal moments that are too large, or that the real one lacks, and can choose the wrong order."], "caution": "The crystal's structure or ground state is in some doubt; see the notes after the results.", "structure": {"cell": {"a": 3.824, "c": 15.249}, "sites": [["Ni", "1a", 0, 0, 0], ["Rh", "1b", 0, 0, 0.5], ["Rh", "2g", 0, 0, 0.248], ["Ir", "1c", 0.5, 0.5, 0], ["Ir", "1d", 0.5, 0.5, 0.5], ["Ir", "2h", 0.5, 0.5, 0.2487], ["Ir", "4i", 0, 0.5, 0.1228], ["Ir", "4i", 0, 0.5, 0.3739]], "relaxed_in": "r²SCAN", "starting_structure": "a calculated one from the Alexandria database"}, "values": {"mean_charges_e": {"Ni": 0.42, "Rh": 0.17, "Ir": -0.08}, "charges_of_unlike_sites_e": {"Ir1": -0.13, "Ir2": -0.06, "Ir3": -0.06, "Ir4": -0.1, "Ir5": -0.05}, "mean_basin_volumes_Å3": {"Ni": 9.5, "Rh": 12.6, "Ir": 14.6}}, "ground_state": {"method": "r²SCAN", "program": "our DFT code", "energy_above_hull_meV_per_atom": 33, "magnetic_order": "ferromagnetic", "kind_of_order_is_decided_in_this_method": false}, "notes_on_the_results": {"notes": ["The remaining notes are on the crystal's structure and ground state.", "The magnetic order is undecided, since the lowest states are too close to rank with confidence."]}, "run_times": {"this_property": ["Our DFT code, r²SCAN single point with Bader charges (16 atoms, 1,152 k-points, spin-polarised): 4.1 min on 16 vCPUs (Intel Xeon)."]}}